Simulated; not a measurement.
{"reaction": "[Mo(H₂O)₆]³⁺ + C₂H₄NO₂⁻ ⇌ [Mo(C₂H₄NO₂)(H₂O)₄]²⁺ + 2 H₂O", "what": "Binding of C₂H₄NO₂⁻, to give Mo(III) with 1 × glycinate, at a net charge of +2", "ligand": {"name": "glycinate", "as_a_neutral_molecule": "C₂H₅NO₂", "SMILES_without_its_movable_protons,_and_with_its_donors_numbered": "[NH2:1]CC([O-:2])=[O:3]"}, "about": "An equilibrium in water at 25 °C and infinite dilution, of the sort that decides what wet etches, cleans and polishes dissolve and keep in solution. A complex here has one central atom, and is given in its lowest form found, with whatever number of bound waters that has. Ions and ligands are crossed to fill series, so many of these species would really precipitate, polymerise or react further, or form too slowly to be seen, and none of that is considered.", "series": ["Binding of C₂H₄NO₂⁻, to give M(III) with 1 × glycinate, at a net charge of +2", "Binding of L, with a charge of −1, to give Mo(III) with 1 × L, at a net charge of +2", "Binding of C₂H₄NO₂⁻, to give Mo(III) with n × glycinate, at a net charge of +3 − n"], "method": {"solvent": "There are two models of the water, both inside a continuum. The fuller one gives each solute 12 explicit outer waters, beyond any that are bound to its centre. The other has no outer waters. The continuum has no hydrogen bonds, and hydrates small or highly charged ions too weakly, so without outer waters a reaction that neutralises charge is often too favourable by many powers of ten.", "structures": "The learned potential OrbMol-v2, with a cheap continuum and corrections from DFT, searched the number of bound waters, the donors, the protons' places, the shape and the conformation. The lowest forms were then relaxed in B3LYP-D4 by PySCF, in C-PCM water with SMD's radii, with def2-SVP on H to F, def2-TZVP on heavier atoms (less the main groups' f functions), and diffuse functions on N, chalcogens and halogens. They were ranked by their free energy in ωB97M-V, the main method, less 8 kJ/mol for each bound water, which is our estimate of its gain from outer waters. The lowest was given outer waters, as were any close second and any likely form with one or two more bound waters, which may last only among outer ones. The lowest of those was then taken, by that method and the potential's vibrations, or by DFT's own where those were in doubt. It's used in every method. The model with no outer waters uses the form from which that cluster was begun, which needn't be its own lowest. Except under its clusters, a species is described below as it is with no outer waters.", "outer_waters": "The learned potential searched about 250 arrangements of the outer waters on that form, and B3LYP-D4 relaxed the whole of the likeliest cluster in which the solute keeps its protons and ligands. Its vibrations are from one-sided differences of DFT's forces, less the potential's estimate of their anharmonic error. A solute X has the chemical potential of X(H₂O)₁₂, less that of (H₂O)₁₂ at a twelfth of the liquid's concentration. One minimum so stands for the liquid's many arrangements. Bound waters may come off as it relaxes, which leaves more than 12 outer ones, and those further ones are subtracted at water's own chemical potential. The solute's conformation isn't searched again among the waters, so it may keep an inner hydrogen bond that they would really open. A free ligand, or an ion with only water's ligands, usually has the mean of two or three independent searches. Any CCSD(T) value with outer waters is ωB97M-V's, plus what CCSD(T) changes in the reaction without them, in which each proton is for this counted as H₃O⁺ less H₂O. There is none if a species has another form among the waters.", "free_energies": "All methods share the terms for nuclear motion: a rigid rotor with B3LYP-D4's unscaled harmonic vibrations, from differences of its forces, with Grimme's free-rotor entropy for modes under about 100 cm⁻¹. Small imaginary wavenumbers, which waters' nearly free turns often give, count as real. The terms include the spin's multiplicity and the symmetry number, which for a complex and its clusters is that of its donors on the nearest ideal polyhedron, halved if it's chiral and its ligand isn't. A linear complex has the whole molecule's, if that is larger. Other forms, conformers and orbital degeneracy aren't counted. Solutes are at 1 mol/L, and water is the pure liquid.", "stand_ins": "So it searched again, with a closed-shell element standing in for the centre, for the outer waters of [Mo(H₂O)₆]³⁺, and for the outer waters of [Mo(C₂H₄NO₂)(H₂O)₄]²⁺. DFT relaxed both results with the real element, and the second was taken if it was clearly lower or a new form.", "energies": "Final energies are single points by PySCF, in the def2-TZVPD basis with density fitting, in SMD's continuum of water at 25 °C, with SMD18's radii for Br and I and at least 2 Å for each metal. Elements past Kr have def2's scalar-relativistic core potentials, and there is no other relativity, no spin–orbit coupling and no counterpoise correction. The second continuum is C-PCM, with 1.2 times the van der Waals radii (1.32 Å for H, and at least 2.4 Å for metals) and no surface tensions. The values in a vacuum are on the same structures. There most ions with two or more negative charges don't bind their last electrons, which only the basis holds in. Open shells are unrestricted. Several fillings of the centre's open shell were tried where its levels lie close.", "water": "With outer waters, a water molecule's chemical potential is the step from (H₂O)₁₂ to (H₂O)₁₃, by the means of about 16 searches of each. Without them, it's that of one molecule in the continuum, at 55.34 mol/L.", "properties": "Charges, spins and Wiberg's bond orders are of ωB97M-V's orbitals in SMD, in intrinsic atomic orbitals that are built on the free atoms' Hartree–Fock orbitals. The frontier levels are that calculation's too, where the lowest empty one is often a diffuse state, and the dipole is about the centre of mass.", "tests": "Of 464 species that were searched again with twice the starts, 13 came out over 14 kJ/mol lower with outer waters, which is 2.5 powers of ten in a constant, and 13 as much higher. The largest fall was 25 kJ/mol. Of 925 searches of outer waters on ions that had several, 1 ended over 25 kJ/mol above their middle one, or the lower of two. Such a stray is left out, but wouldn't be noticed in a complex with a ligand, which nearly always has only one. In 189 reactions with no outer waters, ωB97M-V/def2-QZVPPD was 2.9 kJ/mol from the main method on average (4.2% of their free energies' mean size). In 189 reactions with no outer waters, ωB97M-V by Psi4 was 0.9 kJ/mol from the main method on average (1.3% of their free energies' mean size).", "runs": "The runs below include those on rival forms, whose warnings needn't apply to the forms that are used."}, "results": [{"model": "with 12 outer waters", "equation": "[Mo(H₂O)₆]³⁺ + C₂H₄NO₂⁻ ⇌ [Mo(C₂H₄NO₂)(H₂O)₄]²⁺ + 2 H₂O", "known_error": "Against 553 binding constants that were measured, or follow from measured constants, ωB97M-V's values with 12 outer waters were 2.5 powers of ten off on average (50% of their mean size), with a mean error of +1.8. The other methods' average misses were: PBE0-D3(BJ) 3.3, r²SCAN-D4 2.9, CCSD(T) 2.5 (on 131). Between like-charged cases that differ only in the ion or the ligand, the 2741 changes were off by 67% of their measured mean size, and 92% of the 1754 of a power of ten or more had the right sign. Within one oxidation state, the 2708 changes were off by 67% of their measured mean size, and 92% of the 1736 of a power of ten or more had the right sign. The check of ωB97M-V, whose marks were 2 powers of ten, 50% and 85%, was missed. For the 172 with a ligand that we class, like this one, as binding by two donors, the mean error was +2.3, with a standard deviation of 1.8. For the 51 with this case's charges, the mean error was +0.3, with a standard deviation of 2.1. For the 20 with this ligand, the mean error was +0.5, with a standard deviation of 1.9. Too few have this ion to give an error for those.", "scatter": "Independent searches of one solute's outer waters scatter by about 6 kJ/mol, which here is a standard deviation of about 1.3 in the value.", "log₁₀ K of binding": {"ωB97M-V": 9.0, "PBE0-D3(BJ)": 10.4, "r²SCAN-D4": 8.3}, "agreement": "The 3 methods agree in sign, and span 2.1, or 23% of ωB97M-V's value. They share the structures and the model of the water, whose errors aren't in that spread."}, {"model": "with no outer waters", "equation": "[Mo(H₂O)₆]³⁺ + C₂H₄NO₂⁻ ⇌ [Mo(C₂H₄NO₂)(H₂O)₄]²⁺ + 2 H₂O", "known_error": "Against 553 binding constants that were measured, or follow from measured constants, ωB97M-V's values with no outer waters were 9.3 powers of ten off on average (185% of their mean size), with a mean error of +9.3. The other methods' average misses were: PBE0-D3(BJ) 10.0, r²SCAN-D4 10.1, LC-ωPBE-D3(BJ) 10.4, CCSD(T) 9.1 (on 188). Between like-charged cases that differ only in the ion or the ligand, the 2741 changes were off by 121% of their measured mean size, and 93% of the 1754 of a power of ten or more had the right sign. Within one oxidation state, the 2708 changes were off by 120% of their measured mean size, and 93% of the 1736 of a power of ten or more had the right sign. The check of ωB97M-V, whose marks were 2 powers of ten, 50% and 85%, was missed. For the 172 with a ligand that we class, like this one, as binding by two donors, the mean error was +9.8, with a standard deviation of 4.6. For the 51 with this case's charges, the mean error was +10.5, with a standard deviation of 5.4. For the 20 with this ligand, the mean error was +7.0, with a standard deviation of 3.0. Too few have this ion to give an error for those.", "log₁₀ K of binding": {"ωB97M-V": 21.1, "PBE0-D3(BJ)": 22.7, "r²SCAN-D4": 22.0, "LC-ωPBE-D3(BJ)": 22.4}, "agreement": "The 4 methods agree in sign, and span 1.6, or 8% of ωB97M-V's value. They share the structures and the model of the water, whose errors aren't in that spread.", "in_another_continuum": {"ωB97M-V in C-PCM": 30.0}}], "free_energy's_parts_kJ_per_mol": {"ωB97M-V energy in a vacuum": -1272.9, "ωB97M-V SMD solvation": 1164.5, "B3LYP-D4 nuclear motion, with spin and symmetry": -11.7, "total with no outer waters": -120.2, "ωB97M-V change to the model with outer waters": 69.0, "total with 12 outer waters": -51.2}, "species": [{"species": "[Mo(H₂O)₆]³⁺", "spin": "quartet", "spins_tried": ["quartet"], "ωB97M-V_⟨S²⟩": 3.757, "coordination_number": 6, "shape": "octahedral", "bonds_to_the_centre": [{"donor": "H₂O", "B3LYP-D4_lengths_Å": [2.133, 2.134, 2.134, 2.136, 2.136, 2.136], "ωB97M-V_bond_orders": [0.38, 0.38, 0.38, 0.38, 0.38, 0.38]}], "ωB97M-V_charges_e": {"Mo": 1.62, "H₂O, on average": 0.23}, "ωB97M-V_spin_on_the_centre": 2.89, "most_positive_proton": {"on": "O", "ωB97M-V_charge_e": 0.454, "B3LYP-D4_bond_length_Å": 0.974}, "ωB97M-V_levels_eV": {"highest filled": -9.803, "lowest empty": 0.199}, "ωB97M-V_dipole_D": 5.13, "ωB97M-V_SMD_solvation_energy_kJ_per_mol": -1944.8, "B3LYP-D4_zero_point_energy_kJ_per_mol": 392.1, "symmetry_number": 24, "searched": {"relaxations by the learned potential": 264, "constitutions ranked by DFT": 4, "forms that DFT began to relax": 4}, "its_clusters_with_outer_waters": [{"hydrogen_bonds_given_to_the_outer_waters": 12, "hydrogen_bonds_taken_from_them": 3, "ωB97M-V_charge_on_them_e": 0.94, "B3LYP-D4_bonds_to_the_centre_Å": {"H₂O": [2.128, 2.128, 2.134, 2.15, 2.156, 2.162]}, "ωB97M-V_chemical_potential_less_that_with_no_outer_waters_kJ_per_mol": -83.3}, {"hydrogen_bonds_given_to_the_outer_waters": 12, "hydrogen_bonds_taken_from_them": 3, "ωB97M-V_charge_on_them_e": 0.89, "B3LYP-D4_bonds_to_the_centre_Å": {"H₂O": [2.122, 2.141, 2.144, 2.147, 2.154, 2.155]}, "ωB97M-V_chemical_potential_less_that_with_no_outer_waters_kJ_per_mol": -73.2}, {"hydrogen_bonds_given_to_the_outer_waters": 12, "hydrogen_bonds_taken_from_them": 3, "ωB97M-V_charge_on_them_e": 0.94, "B3LYP-D4_bonds_to_the_centre_Å": {"H₂O": [2.114, 2.132, 2.141, 2.143, 2.169, 2.171]}, "ωB97M-V_chemical_potential_less_that_with_no_outer_waters_kJ_per_mol": -76.7}]}, {"species": "C₂H₄NO₂⁻", "spin": "singlet", "most_positive_proton": {"on": "N", "ωB97M-V_charge_e": 0.298, "B3LYP-D4_bond_length_Å": 1.021}, "ωB97M-V_most_negative_donor's_charge_e": -0.8, "ωB97M-V_levels_eV": {"highest filled": -9.152, "lowest empty": 1.204}, "ωB97M-V_dipole_D": 8.14, "ωB97M-V_SMD_solvation_energy_kJ_per_mol": -314.9, "B3LYP-D4_zero_point_energy_kJ_per_mol": 174.2, "symmetry_number": 1, "searched": {"relaxations by the learned potential": 132, "constitutions ranked by DFT": 1, "forms that DFT began to relax": 1}, "its_clusters_with_outer_waters": [{"hydrogen_bonds_given_to_the_outer_waters": 0, "hydrogen_bonds_taken_from_them": 6, "ωB97M-V_charge_on_them_e": -0.44, "ωB97M-V_chemical_potential_less_that_with_no_outer_waters_kJ_per_mol": -21.5}, {"hydrogen_bonds_given_to_the_outer_waters": 0, "hydrogen_bonds_taken_from_them": 6, "ωB97M-V_charge_on_them_e": -0.46, "ωB97M-V_chemical_potential_less_that_with_no_outer_waters_kJ_per_mol": -17.7}, {"hydrogen_bonds_given_to_the_outer_waters": 0, "hydrogen_bonds_taken_from_them": 5, "ωB97M-V_charge_on_them_e": -0.42, "ωB97M-V_chemical_potential_less_that_with_no_outer_waters_kJ_per_mol": -10.9}]}, {"species": "[Mo(C₂H₄NO₂)(H₂O)₄]²⁺", "spin": "quartet", "spins_tried": ["quartet"], "ωB97M-V_⟨S²⟩": 3.759, "coordination_number": 6, "shape": "octahedral", "opposite_each_other": ["H₂O and H₂O", "H₂O and amine N of C₂H₄NO₂", "H₂O and carboxyl O of C₂H₄NO₂"], "bonds_to_the_centre": [{"donor": "carboxyl O of C₂H₄NO₂", "B3LYP-D4_lengths_Å": [2.052], "ωB97M-V_bond_orders": [0.52]}, {"donor": "amine N of C₂H₄NO₂", "B3LYP-D4_lengths_Å": [2.182], "ωB97M-V_bond_orders": [0.44]}, {"donor": "H₂O", "B3LYP-D4_lengths_Å": [2.146, 2.148, 2.177, 2.179], "ωB97M-V_bond_orders": [0.36, 0.36, 0.32, 0.32]}], "ωB97M-V_charges_e": {"Mo": 1.52, "C₂H₄NO₂": -0.36, "H₂O, on average": 0.21}, "ωB97M-V_spin_on_the_centre": 2.89, "most_positive_proton": {"on": "O", "ωB97M-V_charge_e": 0.451, "B3LYP-D4_bond_length_Å": 0.973}, "ωB97M-V_levels_eV": {"highest filled": -9.096, "lowest empty": 0.313}, "ωB97M-V_dipole_D": 20.92, "ωB97M-V_SMD_solvation_energy_kJ_per_mol": -1033.6, "B3LYP-D4_zero_point_energy_kJ_per_mol": 445.5, "symmetry_number": 1, "searched": {"relaxations by the learned potential": 176, "constitutions ranked by DFT": 23, "forms that DFT began to relax": 9}, "other_forms": [{"form": "[Mo(C₂H₅NO₂)(OH)(H₂O)₄]²⁺", "spin": "quartet", "shape": "octahedral", "donors": {"carboxyl O of C₂H₅NO₂": 1, "H₂O": 4, "OH": 1}, "the_ligands'_movable_protons_are_on": {"amine N": 1}, "free_energy_above_it_with_no_outer_waters_kJ_per_mol": {"ωB97M-V": 15.1, "PBE0-D3(BJ)": 15.2, "r²SCAN-D4": 4.6, "LC-ωPBE-D3(BJ)": 21.0}}], "B3LYP-D4_harmonic_wavenumbers_cm⁻¹": "46i 50 83 86 100 107 109 117 124 126 136 147 148 187 289 351 364 373 386 394 407 416 433 442 468 517 586 626 633 664 668 697 741 920 945 1048 1123 1162 1312 1319 1369 1418 1575 1579 1583 1585 1586 1683 3085 3150 3458 3520 3715 3717 3720 3722 3789 3790 3794 3795", "B3LYP-D4_atoms_Å": "Mo 0.000 0.000 0.000; N -1.058 0.810 -1.728; C -0.137 1.632 -2.553; C 1.043 2.135 -1.729; O 1.249 1.513 -0.600; O 1.763 3.042 -2.140; H -1.483 0.076 -2.304; H -1.836 1.389 -1.395; H 0.279 1.005 -3.357; H -0.658 2.478 -3.020; O -1.434 -1.538 0.563; O 1.214 -0.641 1.692; O -1.052 1.377 1.270; O 0.994 -1.374 -1.315; H -1.105 -2.322 1.036; H -2.050 -1.865 -0.116; H 0.816 -0.638 2.579; H 1.708 -1.476 1.614; H -1.515 1.025 2.050; H -0.579 2.177 1.560; H 1.003 -2.319 -1.081; H 1.892 -1.149 -1.616", "forms_compared_with_outer_waters": {"about": "Each is from its own search, and as DFT left it. Their free energies are by ωB97M-V and the learned potential's vibrations, and are unsure by about 10 kJ/mol. ", "forms": [{"form": "[Mo(C₂H₄NO₂)(H₂O)₄]²⁺", "spin": "quartet", "shape": "octahedral", "donors": {"amine N of C₂H₄NO₂": 1, "carboxyl O of C₂H₄NO₂": 1, "H₂O": 4}, "free_energy_kJ_per_mol": 0}, {"form": "[Mo(C₂H₅NO₂)(OH)(H₂O)₄]²⁺", "spin": "quartet", "shape": "octahedral", "donors": {"carboxyl O of C₂H₅NO₂": 1, "H₂O": 4, "OH": 1}, "the_ligands'_movable_protons_are_on": {"amine N": 1}, "free_energy_kJ_per_mol": 6}]}, "its_clusters_with_outer_waters": [{"hydrogen_bonds_given_to_the_outer_waters": 10, "hydrogen_bonds_taken_from_them": 3, "ωB97M-V_charge_on_them_e": 0.56, "B3LYP-D4_bonds_to_the_centre_Å": {"carboxyl O of C₂H₄NO₂": [2.081], "amine N of C₂H₄NO₂": [2.19], "H₂O": [2.141, 2.156, 2.16, 2.179]}, "ωB97M-V_chemical_potential_less_that_with_no_outer_waters_kJ_per_mol": -43.5}], "the_first_cluster's_B3LYP-D4_atoms_Å": "Mo 0.000 0.000 0.000; N -0.481 0.825 -1.970; C 0.583 1.750 -2.419; C 1.358 2.326 -1.242; O 1.241 1.666 -0.121; O 2.070 3.321 -1.365; H -0.617 0.075 -2.667; H -1.379 1.319 -1.911; H 1.309 1.194 -3.032; H 0.183 2.568 -3.034; O -1.370 -1.694 0.023; O 0.709 -0.670 1.923; O -1.560 1.135 0.973; O 1.483 -1.207 -0.964; H -0.872 -2.559 -0.075; H -1.902 -1.705 0.859; H 0.144 -0.540 2.730; H 1.118 -1.574 1.969; H -2.186 0.512 1.424; H -1.218 1.733 1.701; H 1.190 -2.155 -0.967; H 2.364 -1.201 -0.488; O 3.708 -1.336 0.479; H 4.563 -1.493 0.052; H 3.854 -0.614 1.150; O -2.759 -0.964 2.209; H -3.674 -1.127 2.485; H -2.236 -0.800 3.027; O 0.376 -3.606 -0.385; H 0.931 -3.685 0.423; H 0.316 -4.499 -0.804; O -0.894 -0.100 4.001; H -0.633 -0.291 4.914; H -0.822 0.877 3.883; O 2.080 2.496 2.289; H 2.490 3.374 2.277; H 1.843 2.299 1.346; O -0.541 2.443 3.048; H 0.426 2.562 2.863; H -0.876 3.302 3.345; O -3.248 -1.161 -1.956; H -2.661 -1.445 -1.219; H -4.018 -1.749 -1.921; O 4.064 0.552 2.376; H 3.360 1.243 2.410; H 4.050 0.134 3.251; O 1.991 -3.038 1.770; H 2.777 -2.608 1.357; H 2.315 -3.508 2.552; O -1.179 -1.432 -3.800; H -0.686 -2.221 -3.532; H -1.992 -1.445 -3.245; O -3.438 1.577 -1.256; H -3.480 0.625 -1.495; H -2.938 1.590 -0.420; O 0.224 -6.073 -1.552; H 0.469 -6.071 -2.491; H -0.665 -6.461 -1.532"}], "run_times": ["a search by a learned potential (OrbMol-v2, with a cheap continuum), with single points by B3LYP-D4 in C-PCM water in PySCF, 3 runs (3 to 19 atoms): 18 to 160 s each on 8 vCPUs (AMD EPYC).", "relaxation of the likeliest forms by B3LYP-D4 in C-PCM water, in PySCF (19 atoms): 290 s on 8 vCPUs (AMD EPYC).", "a search by a learned potential (OrbMol-v2, with a cheap continuum), with single points and forces by B3LYP-D4 in C-PCM water in PySCF, 2 runs (19 to 28 atoms): 157 to 777 s each on 8 vCPUs (AMD EPYC).", "relaxation of the likeliest forms by B3LYP-D4 in C-PCM water, in PySCF, 2 runs (3 to 9 atoms): 17 to 30 s each on 4 vCPUs (AMD EPYC).", "vibrations by B3LYP-D4 in C-PCM water, in PySCF, 2 runs (3 to 9 atoms): 5 to 64 s each on 4 vCPUs (AMD EPYC, Intel Xeon).", "def2-TZVPD single points in PySCF, in four functionals in SMD water, and in ωB97M-V also in C-PCM and a vacuum, 10 runs (3 to 25 atoms): 11 to 1,268 s each on 4 vCPUs (AMD EPYC, Intel Xeon).", "vibrations by B3LYP-D4 in C-PCM water, in PySCF, 3 runs (19 to 25 atoms): 240 to 935 s each on 16 vCPUs (AMD EPYC).", "a search of outer waters by a learned potential (OrbMol-v2, with a cheap continuum), 8 runs (45 to 61 atoms): 555 to 1,243 s each on 32 vCPUs (AMD EPYC, Intel Xeon).", "relaxation with outer waters by B3LYP-D4 in C-PCM water, in PySCF, 9 runs (45 to 55 atoms): 525 to 1,372 s each on 16 vCPUs (AMD EPYC, Intel Xeon).", "a search of outer waters by a learned potential (OrbMol-v2, with a cheap continuum), with a closed-shell stand-in for the centre, 5 runs (55 to 61 atoms): 1,281 to 1,913 s each on 32 vCPUs (AMD EPYC, Intel Xeon).", "vibrations with outer waters by B3LYP-D4 in C-PCM water, in PySCF, 16 runs (45 to 58 atoms): 1,414 to 4,613 s each on 32 vCPUs (AMD EPYC, Intel Xeon).", "def2-TZVPD single points in PySCF, in three functionals in SMD water, 6 runs (45 to 55 atoms): 602 to 1,323 s each on 16 vCPUs (AMD EPYC).", "relaxation of the likeliest forms by B3LYP-D4 in C-PCM water, in PySCF (25 atoms): 1,256 s on 16 vCPUs (AMD EPYC).", "relaxation with outer waters by B3LYP-D4 in C-PCM water, in PySCF, 4 runs (58 to 61 atoms): 1,138 to 2,327 s each on 32 vCPUs (AMD EPYC, Intel Xeon).", "def2-TZVPD single points in PySCF, in three functionals in SMD water, 2 runs (58 to 61 atoms): 965 to 1,378 s each on 32 vCPUs (AMD EPYC)."]}